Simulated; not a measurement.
{"formula": "Rb2MnP2S6", "space_group": "P2_1/c", "property": "altermagnetism and spin splitting", "method": {"name": "r²SCAN+rVV10", "program": "dft", "known_error": "Its classing of a given order agreed with a second analysis for all 137 antiferromagnets in our tests, so it is as sure as the calculated order and structure."}, "notes": ["These values belong to the calculated collinear order, which may well not be the real one, and another order would have others.", "The remaining notes are on the crystal's structure and ground state.", "Without a U, the gap in r²SCAN+rVV10 of a compound with moments on an open d shell can be several times too narrow.", "r²SCAN+rVV10 can choose the wrong magnetic order, or give one to a crystal that really has none."], "values": {"is_altermagnet": false, "largest_spin_moment_within_a_sphere_μB": 4.37, "best_other_order_less_best_altermagnet_meV_per_magnetic_atom": -7.5}, "structure": {"cell": {"a": 6.124, "b": 12.239, "c": 8.991, "beta": 124.55}, "sites": [["Rb", "4e", 0.2949, 0.1745, 0.5244], ["Mn", "2a", 0, 0, 0], ["P", "4e", 0.3423, 0.5408, 0.3728], ["S", "4e", 0.0443, 0.0698, 0.7451], ["S", "4e", 0.2235, 0.6689, 0.4534], ["S", "4e", 0.4727, 0.0774, 0.2481]], "relaxed_in": "r²SCAN+rVV10", "starting_structure": "a measured one from the Crystallography Open Database"}, "ground_state": {"method": "r²SCAN+rVV10", "program": "dft", "energy_above_hull_meV_per_atom": 0, "magnetic_order": "antiferromagnetic"}, "notes_on_the_results": {"notes": ["In the calculated order, spins are opposed in all of the Mn–Mn pairs at 6.12 Å and in all at 7.48 Å. The real crystal's pattern can be another.", "It isn't an altermagnet, since a translation takes one spin's atoms to the other's, which makes the two spins' bands the same at every k-point. Of the orders that were searched, the best altermagnet lies 7.5 meV per Mn higher. That compares the best order of each sort on the structure and k-points of the search's rougher runs, and so leaves out what each gains by relaxing."]}}